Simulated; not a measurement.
{"formula": "KTeOF3", "space_group": "P4_2/n", "property": "band gap", "method": {"name": "HSE06, without phonons or spin–orbit coupling, but for the values that name the coupling", "program": "dft", "known_error": "In our tests on crystals other than halides to which it gave 4 to 6 eV, HSE06 missed 14 measured band gaps by 0.4 eV on average, nearly always too narrow, and 28 edges of absorption by as much, either way."}, "notes": ["HSE06's band edges were sought on its k-mesh, at points where the ground state's bands lie at or near their edges, and where its own levels pointed to a narrower gap. So a place that symmetry doesn't fix is usually taken from those bands, and is only rough.", "The change that spin–orbit coupling makes to the gap is from HSE06 made self-consistent with it.", "Coordinates of k are in the reciprocal axes of the conventional cell."], "values": {"band_gap_eV": 5.74, "gap_type": "indirect", "valence_top_at": "near k = (0.5, 0.5, 0.12)", "conduction_bottom_at": "Γ", "least_direct_gap_eV": 5.77, "least_direct_gap_at": "Γ", "band_gap_with_spin_orbit_eV": 5.69, "least_direct_gap_with_spin_orbit_eV": 5.72}, "structure": {"origin_choice": 2, "cell": {"a": 10.078, "c": 7.896}, "sites": [["K", "2a", 0.25, 0.25, 0.25], ["K", "2b", 0.25, 0.25, 0.75], ["K", "4c", 0, 0, 0], ["Te", "8g", 0.0939, 0.6192, 0.0397], ["O", "8g", 0.004, 0.0304, 0.6506], ["F", "8g", 0.0105, 0.2356, 0.3918], ["F", "8g", 0.0692, 0.256, 0.9887], ["F", "8g", 0.1055, 0.6888, 0.2796]], "relaxed_in": "r²SCAN", "starting_structure": "a measured one from the Crystallography Open Database"}, "ground_state": {"method": "r²SCAN", "program": "dft", "energy_above_hull_meV_per_atom": 0, "band_gap_eV": 4.88, "band_gap_with_spin_orbit_eV": 4.82, "magnetic_order": "none"}, "run_times": {"this_property": ["HSE06 single point with band energies, 2 runs (48 atoms, 8 k-points): 24 s (bands at 1 k-point) and 33 s (bands at 5 k-points) on 32 vCPUs.", "HSE06+SOC single point with band energies (48 atoms, 8 k-points, bands at 1 k-point): 2.2 min on 32 vCPUs (AMD EPYC).", "Together these used 1.7 vCPU-hours."]}}